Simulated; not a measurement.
{"formula": "C4H10Cl2S2Zn", "space_group": "P2_1/c", "property": "spin–orbit splittings at the band edges", "method": {"name": "r²SCAN with spin–orbit coupling", "program": "dft", "known_error": "In our tests on 11 semiconductors with no atom heavier than tellurium, r²SCAN's split-off energies were typically 5% under the measured ones (in Carrier and Wei, arXiv:cond-mat/0403409), while its gaps are usually too narrow, and its spin splittings have had only one test against measurement (Sakano et al., arXiv:1205.3005)."}, "notes": ["The bands, and so the gap, were made self-consistent with spin–orbit coupling, with no atom moved.", "The crystal has an inversion, which with time reversal keeps every level twofold, so no band's spins are split.", "Coordinates of k are in the reciprocal axes of the conventional cell.", "The remaining notes are on the crystal's structure and ground state.", "In a crystal of molecules, the gap in r²SCAN+rVV10 was typically 35 to 45% narrower than by G₀W₀ in our tests."], "values": {"r²SCAN_gap_without_the_coupling_eV": 5.15, "r²SCAN_gap_with_the_coupling_eV": 5.14, "valence_top_at": "near k = (0.42, 0, −0.08)", "conduction_bottom_at": "zone-boundary point k = (0, 0.5, 0)", "valence_spin_splitting_meV": 0, "valence_spin_splitting_coefficient_α_eV_Å": 0, "conduction_spin_splitting_meV": 0, "conduction_spin_splitting_coefficient_α_eV_Å": 0}, "structure": {"cell": {"a": 7.18, "b": 17.217, "c": 8.995, "beta": 124.48}, "sites": [["Zn", "4e", 0.1549, 0.1076, 0.1517], ["C", "4e", 0.3242, 0.6326, 0.1821], ["C", "4e", 0.3362, 0.6468, 0.0212], ["C", "4e", 0.3816, 0.2213, 0.8425], ["C", "4e", 0.4585, 0.0244, 0.7322], ["H", "4e", 0.1583, 0.6095, 0.1374], ["H", "4e", 0.2088, 0.6896, 0.9324], ["H", "4e", 0.2347, 0.1938, 0.8271], ["H", "4e", 0.3003, 0.5943, 0.9411], ["H", "4e", 0.3041, 0.0454, 0.7146], ["H", "4e", 0.3474, 0.6867, 0.2539], ["H", "4e", 0.3618, 0.2226, 0.7134], ["H", "4e", 0.4336, 0.0172, 0.6018], ["H", "4e", 0.4014, 0.5641, 0.684], ["H", "4e", 0.4645, 0.6903, 0.5584], ["S", "4e", 0.3948, 0.182, 0.4261], ["S", "4e", 0.4662, 0.0667, 0.1477], ["Cl", "4e", 0.0087, 0.0117, 0.2177], ["Cl", "4e", 0.0617, 0.6923, 0.5625]], "relaxed_in": "r²SCAN+rVV10", "starting_structure": "a measured one from the Crystallography Open Database"}, "ground_state": {"method": "r²SCAN+rVV10", "program": "dft", "energy_above_hull_meV_per_atom": 27, "magnetic_order": "none"}, "notes_on_the_results": {"notes": ["Without the coupling, neither edge is a threefold level that lies clear of the other bands, so no split-off energy is given."]}, "run_times": {"this_property": ["r²SCAN single point, 2 runs (76 atoms): 9 s (12 k-points) and 11 s (60 k-points) on 16 vCPUs (AMD EPYC).", "r²SCAN single point with band energies, 3 runs (76 atoms, 12 k-points): from 11 s (bands at 10 k-points) to 34 s (bands at 33 k-points) on 16 vCPUs (Intel Xeon), summing to 69 s.", "r²SCAN+SOC single point with band energies (76 atoms, 12 k-points, with a search for the band edges over many further k-points): 32 s on 16 vCPUs (AMD EPYC).", "Together these used 32 vCPU-minutes."]}}